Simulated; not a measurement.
{"film": "amorphous Ga–Zn oxide (Ga:Zn = 5:1)", "defect": "one added H", "method": "Plane-wave PAW DFT in VASP 6.6.1, with the potentials In_d, Ga_d_GW, Zn, O and H, at 450 eV, in a periodic amorphous cell of about 72 metal atoms, made self-consistent at the one k-point (¼, ¼, ¼). Each run begins with a rough one in PBEsol, which in a charged cell gives a BRMIX warning, as it starts from neutral atoms. Every run is a single point at a structure that r²SCAN relaxed in our DFT code, in a cell that a learned potential had quenched. A defect's structure is a minimum from a search about one site. It needn't be the lowest there, nor its charge the stable one. The cell has one defect for about 100 O, and a uniform background cancels any charge. Its O are matched to the perfect film's by the least movement, which also names any vacant site, and a distance from the defect is from the nearest of that site and its H. r²SCAN and LAK are meta-GGAs, and HSE06 is a screened hybrid. A quadrupole coupling, as NMR sees it, is C_Q = eQV_zz/h, where V_zz is the largest principal value in size of the electric field gradient at the nucleus, with the atoms at rest and no spin. η is that tensor's asymmetry, from 0 to 1, and near 1 the sign of C_Q means little. Q is 2.85783 for ²H, −25.58 for ¹⁷O, 772 for ¹¹⁵In, 107 for ⁷¹Ga and 122 for ⁶⁷Zn, in mb (Pyykkö, Mol. Phys. 116, 1328, 2018), the last good to 8%. The cores are frozen, so their polarisation is left out. The atoms described are any H, any hydroxyl's O, the nearest metal to any H on metal and, where electrons are trapped, the nearby metal or pair of metals whose spheres gain most s electrons in r²SCAN. Beside an H, those must also match the metals that hold the electrons in our DFT code. If that leaves no O or no metal, the most changed one is added, which is that within 4 Å whose 1s level the defect moves most, up or down. In, Ga and Zn count as bonded to O within 2.65, 2.35 and 2.5 Å, and to H within 2.45, 2.2 and 2.25, and H to O within 1.3.", "film's_making": "The film is modelled by 8 cubic, periodic and stoichiometric cells of 174 atoms, with no surface and no hydrogen of their own. A learned potential cooled each from a melt, at 10 K/ps from 1,900 to 700 K, at no pressure. r²SCAN relaxed the cells to zero pressure, though a cube keeps a shear stress of about 1 GPa, and aged them: it put a vacancy (neutral, and +2) or a proton at each O, or a hydride beside each metal atom, relaxed, undid that and relaxed again, and kept any form that was over 0.04 eV lower with no O–O or metal–metal bond. A wider search can still find lower ones. A sputtered or ALD film isn't made so, and its structure may differ.", "known_errors": "Against PySCF's r²SCAN with all electrons in 11 small molecules, the gradients at In, Ga and Zn were on average 10 to 12% too small with the usual potentials, and 2 to 4% with semicore ones, which free the next s and p shells. With either they were about 4% too small at O, and 3% too large at H. In four cells of amorphous InGaZnO₄, semicore potentials raised In's by 10%, Ga's by 9% and Zn's by 4%. No value here is corrected for that. In five defects' cells with the usual potentials, a cutoff of 600 eV or four k-points moved an element's in r²SCAN by under 1% on average. No larger cell was tried, and no second code has repeated a film.", "lab_check": "Against seven measured couplings of Zn, Ga and O in crystalline oxides and hydroxides, r²SCAN's median miss was 20%, which misses our bar of 15%, LAK's 20% and HSE06's 18%. r²SCAN's were 20 to 26% too small at three Ga, 43% at the one Zn, and up to 17% too large at three O. With semicore potentials, which we tried afterwards, its median miss was 18%. We found none at In or H, or in a film.", "series": "Quadrupole couplings: added H atoms in amorphous Ga–Zn oxide (Ga:Zn = 5:1)", "cell": {"name": "cell 8, site 133", "atoms_with_no_defect": "Ga60 Zn12 O102", "side_Å": 12.8, "film's_density_g/cm³": 5.2}, "charge": "+1", "hydrogen_is": "a hydroxyl", "atoms_within_4_Å_of_the_defect_or_described_below,_by_their_numbers_in_this_cell,_xyz_in_Å": "H 174: 0.00 0.00 0.00; O 140: 0.27 -0.42 0.85; O 142: 0.41 0.39 -1.79; Ga 23: 1.31 0.94 1.69; Ga 25: 0.86 -2.23 0.11; O 116: -0.82 -2.26 -0.72; Ga 37: 2.24 0.47 -1.19; O 154: 1.96 1.72 0.16; Zn 70: -0.93 -0.88 -2.31; O 133: 2.36 -1.39 -0.71; O 87: -2.63 -0.26 -1.46; Ga 6: -0.36 2.01 -2.28; Ga 8: -2.56 -1.82 -0.16; O 141: -2.83 -0.70 1.29; O 72: -1.77 2.53 -1.18; Ga 4: -1.81 -0.92 2.80; O 125: -0.04 -0.97 3.38; O 84: 0.43 1.76 3.08; O 164: -0.09 3.57 0.93; O 110: -2.63 2.08 1.60; O 172: 1.18 -3.11 1.76; Ga 29: -1.86 3.31 0.52; O 94: 2.81 0.47 2.61; Ga 21: -3.24 1.44 -1.66; O 158: 0.95 3.23 -2.13", "about_this_form": ["A wider search in r²SCAN has since found a lower form at this site and charge."], "nuclei": [{"nucleus": "²H of atom 174", "is": "a hydroxyl's H", "neighbours_(and_how_many_O_each_metal_has)": "nearest O at 0.982 and 1.88 Å; its O has Ga at 1.90 Å (4 O), Ga at 2.04 Å (5 O)", "C_Q_MHz": {"r²SCAN": 0.24, "LAK": 0.239, "HSE06": 0.242}, "η": {"r²SCAN": 0.1, "LAK": 0.1, "HSE06": 0.1}}, {"nucleus": "¹⁷O of atom 140", "is": "a hydroxyl's O", "neighbours_(and_how_many_O_each_metal_has)": "Ga at 1.90 Å (4 O), Ga at 2.04 Å (5 O); H at 0.982 Å", "from_the_defect_Å": 0.98, "in_the_perfect_film": "Ga at 1.87 Å (4 O), Ga at 1.95 Å (5 O), Ga at 2.02 Å (5 O)", "moved_from_there_Å": 0.45, "in_the_perfect_film_in_r²SCAN": {"C_Q_MHz": 6.4, "η": 0.21}, "C_Q_MHz": {"r²SCAN": 6.01, "LAK": 5.95, "HSE06": 6.08}, "η": {"r²SCAN": 0.73, "LAK": 0.84, "HSE06": 0.72}}, {"nucleus": "⁷¹Ga of atom 4", "is": "the most changed metal within 4 Å", "neighbours": "O at 1.83, 1.83, 1.87 and 1.90 Å; nearest metal Ga at 2.89 Å", "from_the_defect_Å": 3.46, "in_the_perfect_film": "O at 1.88, 1.89, 1.93, 2.01 and 2.02 Å; nearest metal Ga at 2.92 Å", "moved_from_there_Å": 0.48, "in_the_perfect_film_in_r²SCAN": {"C_Q_MHz": -17.0, "η": 0.88}, "C_Q_MHz": {"r²SCAN": 24.0, "LAK": 24.0, "HSE06": 24.9}, "η": {"r²SCAN": 0.52, "LAK": 0.53, "HSE06": 0.54}}], "other_atoms_within_4_Å": {"columns": "the atom (and its neighbours), its distance from the defect in Å, C_Q in MHz in the perfect film in r²SCAN, the same here in r²SCAN, LAK and HSE06, and η here in r²SCAN", "rows": ["O 142 (Ga2Zn) 1.88 6.20 4.94 4.64 5.09 0.46", "Ga 23 (4 O) 2.34 16.2 18.7 18.7 19.2 0.87", "Ga 25 (5 O) 2.39 7.5 7.3 7.4 7.6 0.55", "O 116 (Ga2Zn2) 2.51 -3.07 -3.36 -3.20 -3.51 0.67", "Ga 37 (4 O) 2.58 9.8 14.1 14.3 14.6 0.48", "O 154 (Ga2Zn) 2.62 5.32 4.98 4.79 5.09 0.61", "Zn 70 (4 O) 2.64 -26.3 -26.5 -26.7 -27.9 0.71", "O 133 (Ga3) 2.83 5.82 5.75 5.34 5.99 0.10", "O 87 (Ga2Zn) 3.02 -4.89 5.12 4.76 5.30 0.92", "Ga 6 (4 O) 3.07 10.0 -9.5 -9.5 -10.1 0.95", "Ga 8 (5 O) 3.15 -15.6 -11.8 -11.9 -12.1 0.57", "O 141 (Ga3) 3.19 6.59 6.70 6.26 6.91 0.42", "O 72 (Ga3) 3.30 5.71 5.61 5.15 5.84 0.69", "O 125 (Ga3, was Ga4) 3.52 -2.96 4.29 4.14 4.36 0.90", "O 84 (Ga3) 3.57 6.07 5.99 5.58 6.21 0.13", "O 164 (Ga2Zn) 3.69 5.46 5.20 4.85 5.39 0.13", "O 110 (Ga3) 3.71 5.39 5.37 4.99 5.56 0.69", "O 172 (Ga3) 3.76 5.50 5.63 5.19 5.89 0.11", "Ga 29 (4 O) 3.83 -12.3 -10.6 -10.6 -11.1 0.86", "O 94 (Ga3) 3.87 5.43 5.33 5.04 5.51 0.28", "Ga 21 (4 O) 3.91 -17.7 -18.1 -18.2 -18.9 0.59", "O 158 (Ga2Zn) 3.99 5.62 5.67 5.31 5.82 0.50"]}, "run_times": ["r²SCAN ground state, with core levels and field gradients, in VASP, 2 runs (174 to 175 atoms): 592 to 838 s each on 16 vCPUs (Intel Xeon).", "LAK ground state, with core levels and field gradients, in VASP (175 atoms): 745 s on 16 vCPUs (Intel Xeon).", "HSE06 ground state, with core levels and field gradients, in VASP (175 atoms): 3,237 s on 16 vCPUs (Intel Xeon)."]}